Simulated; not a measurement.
{"formula": "Li3Sc3USe8", "space_group": "R-3m", "property": "orbital make-up of the electronic states", "method": {"name": "r²SCAN, with Löwdin's projections of the states", "program": "our DFT code", "known_error": "In our tests on 61 crystals, our DFT code and VASP agreed within 0.05 eV on a centre and 1 point on a share nine times in ten, but another choice of orbitals often changes a share by 10 to 60% of itself, and typically moves a centre by 0.1 eV, or by 0.3 for an early metal's d and 0.7 for a metal's p."}, "notes": ["Our DFT code projects the states on free atoms' orbitals, made orthogonal by Löwdin's method, and our own script averages over energy, so counts and shares are approximate.", "A shell's centre is the mean energy of the middle 80% of its filled states, over all its element's atoms, and its marks are the means around their 10% and 90% points. Its count includes its share of the bonds, so a formally empty shell has one too.", "In reality the 5f states of U are much changed by spin–orbit coupling and by correlation, which are left out, so their figures are only a rough guide.", "The shares of the highest filled and the lowest empty state are means over any states that are degenerate with them. Those within 0.3 eV can differ, since a flatter band nearby can outweigh that state.", "The rest of the states lies in shells that aren't named, such as most elements' outer s, or in no orbital, as between the atoms. Most metals' empty p shells aren't projected on, so their neighbours' counts and shares take in part of that weight.", "The d shells of Sc and U are wide enough to take in part of the neighbours' states, so their weight in the filled states can be too high.", "These states are calculated without spin–orbit coupling, which would split Se 4p.", "The remaining notes are on the crystal's structure and ground state.", "A partly filled 5f shell has several states in r²SCAN, and a calculation can end in one that is up to 0.1 eV per atom above the lowest, with another gap and another ranking of the magnetic orders.", "The ground state's moments on uranium are the spins alone, without the orbital moments that spin–orbit coupling brings. The real moments on uranium, and their order, may be quite different, or they may vanish.", "r²SCAN puts the filled 5f levels of uranium too high and the empty ones too low, so the real gap may be much wider than r²SCAN's.", "r²SCAN can choose the wrong magnetic order, or give one to a crystal that really has none."], "caution": "The crystal's structure or ground state is in some doubt; see the notes after the results.", "values": {"filled_shells": {"Sc 3d": {"electrons_per_atom": 1.6, "centre_eV": null, "lower_mark_eV": null, "upper_mark_eV": -2.1}, "U 6d": {"electrons_per_atom": 2.5, "centre_eV": null, "lower_mark_eV": null, "upper_mark_eV": -2.4}, "U 5f": {"electrons_per_atom": 2.9, "centre_eV": -1.05, "lower_mark_eV": -2.7, "upper_mark_eV": -0.3}, "Se 4p": {"electrons_per_atom": 4.8, "centre_eV": -3.08, "lower_mark_eV": -4.5, "upper_mark_eV": -1.8}}, "shares_within_0.3_eV_of_the_valence_band_top_percent": {"U 5f": 72, "Se 4p": 19, "Sc 3d": 6, "U 6d": 1, "the rest": 2}, "shares_within_0.3_eV_of_the_conduction_band_bottom_percent": {"U 5f": 69, "Sc 3d": 19, "Se 4p": 7, "U 6d": 2, "the rest": 2}, "shares_of_the_highest_filled_state_percent": {"U 5f": 69, "Se 4p": 30, "the rest": 1}, "shares_of_the_lowest_empty_state_percent": {"U 5f": 77, "Sc 3d": 17, "Se 4p": 3, "the rest": 2}}, "structure": {"cell": {"a": 7.846, "c": 19.266}, "sites": [["Li", "9d", 0.5, 0, 0.5], ["Sc", "9e", 0.5, 0, 0], ["U", "3a", 0, 0, 0], ["Se", "6c", 0, 0, 0.2533], ["Se", "18h", 0.1607, 0.8393, 0.5857]], "relaxed_in": "r²SCAN", "starting_structure": "a calculated one from the Alexandria database"}, "ground_state": {"method": "r²SCAN", "program": "our DFT code", "energy_above_hull_meV_per_atom": 29, "magnetic_order": "antiferromagnetic", "kind_of_order_is_decided_in_this_method": false}, "notes_on_the_results": {"notes": ["Part of Sc 3d lies far down, among the s bands, which pull its lower mark down to −8.8 eV, and can pull its centre too, which comes out at −3.27 eV, so neither is given as a value.", "Part of U 6d lies far down, among the s bands, which pull its lower mark down to −13.2 eV, and can pull its centre too, which comes out at −4.93 eV, so neither is given as a value.", "Energies are from the valence-band top, and states are counted down to −12 eV, or −17 for Sc 3d, U 6d and Se 4p. A shell may have gaps between its marks, so its centre is a mean and needn't be a level. Weight in a distant band can pull a mark far out, and the centre too.", "The remaining notes are on the crystal's structure and ground state.", "The magnetic order is undecided, since the lowest states are too close to rank with confidence.", "A distortion to a lower symmetry strains the crystal by up to 0.3%, which is averaged out in the structure that is given.", "The ground state's band edges weren't searched for again with spin–orbit coupling, so its gap with that may be too wide."]}, "run_times": {"this_property": ["Our DFT code, r²SCAN single point with density of states (30 atoms, 75 k-points, 405-point k-mesh for the density of states, spin-polarised): 12 min on 16 vCPUs (AMD EPYC)."]}}